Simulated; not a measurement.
{"material": "amorphous Ti₅₆Ba₂₅Nb₁₄Ga₅ oxide", "family": "optical oxide films and glasses", "design": {"base": "Ti", "second": "Nb", "second_percent": 14, "third": "Ba", "third_percent": 25, "fourth": "Ga", "fourth_percent": 5}, "nominal_atomic_percent": {"Ba": 8.94, "Ga": 1.79, "Nb": 5.01, "O": 64.22, "Ti": 20.04}, "method": "One cell of this glass, which learned potentials quenched from the melt and DFT then relaxed. One cell's values scatter about the glass's. Springs kept the hot anions from pairing. So fast a quench leaves more disorder than a real glass has, and the composition may really crystallise or unmix. VASP then calculated the cells in r²SCAN+rVV10 at one k-point, without spin. A cell counts as relaxed if no force is over 0.15 eV/Å. A learned potential proposes how the ions follow a strain or a field, and directions in which it slides are pinned. That can leave one cell's modulus a fifth too high. The moduli are Voigt's averages, an upper bound. Neighbours are counted within 1.32 times the cation's usual distance to its three nearest anions, and their means are over the cations. The mean bond length averages each kind of bond's median. The formation energy is from the elements' crystals and molecules, whose runs had their own cutoff and k-meshes, with no correction. The electrons' responses are plain r²SCAN's. The spectrum is of independent electrons on a finer mesh, with the empty bands raised by HSE06's shift. Tauc's line is fitted where α is 30,000 to 200,000 per cm, and no gap is given where it ends well below the cells' lowest transitions. The index is at 633 nm, from ε∞ in a finite field, with that spectrum's dispersion.", "check_against_measurements": {"summary": "Against measurements on dense films and bulk glasses of oxides and oxynitrides, this method's mean error, and its root-mean-square error in a change, were: density 1% low and 5% (45 cases); Young's modulus 18% low and 21% (29 cases); index 1% high and 3% (34 cases); dielectric constant κ 3% low and 37% (76 cases); Tauc gap 13% low and 23% (31 cases, and 1 with no value). Over amorphous materials of all sorts, they were 1% high and 2% for 50 bond lengths, and 1% high and 13% for 53 coordination numbers. No formation energy or thermal conductivity was compared.", "properties": {"density": {"bar": "met", "least_change_taken_as_resolved": "12%"}, "Young's modulus": {"bar": "missed, with an error in a change of 21% (23% among films), against a bar of 11% and 64% for predicting no change", "least_change_taken_as_resolved": "26%"}, "refractive index": {"bar": "missed, with an error in a change of 4.1% among films, against a bar of 3.5% and 19% for predicting no change", "least_change_taken_as_resolved": "7%"}, "dielectric constant κ": {"bar": "missed, with an error in a change of 37% (45% among films), against a bar of 15% and 90% for predicting no change", "least_change_taken_as_resolved": "57%"}, "Tauc gap": {"bar": "missed, with an error in a change of 23%, against a bar of 9% and 39% for predicting no change", "least_change_taken_as_resolved": "26%"}, "mean bond length": {"bar": "missed, with an error in a change of 2.7% among films, against a bar of 2% and 22% for predicting no change", "least_change_taken_as_resolved": "4%"}, "mean coordination number": {"bar": "missed, with an error in a change of 13% (15% among films), against a bar of 10% and 69% for predicting no change", "least_change_taken_as_resolved": "17%"}}}, "atoms_in_the_cell": {"Ba": 9, "Ga": 1, "Nb": 5, "O": 63, "Ti": 20}, "density_g_per_cm3": 4.681, "youngs_modulus_gpa": 89.065, "mean_coordination": 6.4, "mean_bond_length_angstrom": 2.269, "formation_energy_ev_per_atom": -3.283, "bulk_modulus_gpa": 75.354, "shear_modulus_gpa": 34.177, "failures": [], "structure_from_the_learned_potential": {"cubic_cell_side_angstrom": 11.011, "positions_angstrom": {"Ba": [[3.368, 0.921, 7.217], [0.188, 8.114, 7.482], [6.066, 4.158, 4.996], [7.353, 9.775, 8.641], [4.881, 7.392, 2.305], [9.132, 8.555, 4.038], [8.951, 1.819, 10.34], [1.505, 0.519, 3.833], [0.413, 9.993, 0.087]], "Ga": [[3.859, 4.71, 8.412]], "Nb": [[7.426, 6.935, 6.648], [5.917, 0.322, 4.473], [6.83, 5.366, 9.698], [9.074, 1.443, 3.096], [2.186, 4.637, 5.834]], "O": [[2.286, 3.153, 4.533], [8.151, 0.693, 1.624], [6.829, 3.496, 10.448], [2.074, 3.4, 7.387], [2.662, 4.024, 9.877], [9.934, 10.994, 3.682], [4.502, 3.564, 3.029], [6.754, 5.426, 7.826], [1.62, 6.458, 6.056], [1.81, 8.977, 9.358], [8.458, 8.463, 6.698], [10.485, 2.569, 8.081], [0.029, 4.356, 5.764], [5.34, 9.667, 1.323], [8.866, 4.722, 9.213], [7.553, 8.19, 1.82], [8.505, 9.566, 11.004], [9.25, 5.75, 0.787], [0.926, 8.893, 4.836], [6.372, 0.292, 10.791], [8.3, 3.397, 6.61], [1.048, 6.086, 0.202], [10.958, 6.502, 3.849], [8.698, 4.95, 3.629], [5.789, 7.772, 7.337], [6.514, 5.453, 1.148], [10.26, 10.708, 8.796], [10.298, 8.03, 1.562], [4.161, 1.002, 9.608], [3.486, 7.544, 10.992], [6.867, 6.78, 4.935], [4.781, 9.37, 9.519], [10.911, 1.234, 1.41], [9.167, 5.97, 6.736], [4.914, 3.147, 8.335], [0.666, 4.65, 2.473], [5.826, 1.669, 5.985], [5.493, 10.071, 5.845], [6.95, 10.231, 3.331], [7.043, 1.467, 8.437], [2.132, 2.708, 1.555], [0.035, 3.621, 10.717], [1.902, 7.592, 2.467], [3.266, 8.938, 7.251], [0.226, 5.07, 8.525], [2.768, 5.523, 4.037], [7.398, 7.098, 10.128], [3.935, 4.963, 6.527], [2.987, 0.169, 0.678], [9.214, 3.176, 1.55], [4.963, 5.417, 9.858], [10.035, 7.344, 9.859], [8.845, 0.478, 6.588], [1.555, 1.624, 9.699], [4.632, 2.615, 0.309], [3.712, 7.998, 4.636], [4.337, 0.611, 3.752], [0.935, 0.413, 6.462], [7.661, 1.622, 4.383], [3.648, 5.11, 1.327], [2.885, 6.371, 8.806], [6.821, 3.315, 2.341], [10.519, 2.703, 3.613]], "Ti": [[5.68, 2.192, 9.596], [7.585, 1.765, 6.662], [10.353, 5.624, 10.156], [0.18, 2.994, 1.44], [1.848, 7.481, 4.448], [3.315, 8.194, 9.134], [8.115, 4.599, 1.913], [9.708, 4.413, 7.471], [10.472, 4.624, 4.058], [1.12, 3.317, 9.024], [10.516, 0.778, 7.418], [7.154, 10.119, 1.345], [4.56, 8.51, 6.166], [2.878, 5.872, 10.79], [2.889, 1.83, 10.997], [5.381, 3.917, 1.375], [4.673, 10.551, 10.853], [8.685, 7.767, 0.447], [2.774, 4.062, 2.908], [0.471, 6.679, 1.983]]}}, "structure_relaxed_by_dft": {"cubic_cell_side_angstrom": 10.984, "positions_angstrom": {"Ba": [[3.377, 0.908, 7.187], [0.179, 8.125, 7.475], [6.098, 4.152, 4.961], [7.319, 9.749, 8.608], [4.877, 7.365, 2.332], [9.117, 8.541, 4.022], [8.945, 1.78, 10.314], [1.513, 0.513, 3.807], [0.42, 9.987, 0.093]], "Ga": [[3.848, 4.655, 8.384]], "Nb": [[7.383, 6.926, 6.612], [5.889, 0.332, 4.468], [6.809, 5.345, 9.658], [9.043, 1.44, 3.082], [2.198, 4.641, 5.821]], "O": [[2.266, 3.152, 4.523], [8.143, 0.678, 1.605], [6.827, 3.487, 10.445], [2.103, 3.419, 7.394], [2.657, 3.971, 9.881], [9.906, 10.979, 3.694], [4.504, 3.566, 3.032], [6.72, 5.409, 7.791], [1.615, 6.459, 6.04], [1.814, 8.942, 9.357], [8.427, 8.444, 6.682], [10.47, 2.557, 8.058], [0.037, 4.341, 5.772], [5.32, 9.618, 1.311], [8.846, 4.732, 9.173], [7.541, 8.18, 1.808], [8.475, 9.552, 10.958], [9.233, 5.743, 0.791], [0.898, 8.884, 4.81], [6.333, 0.307, 10.772], [8.284, 3.378, 6.597], [1.059, 6.077, 0.195], [10.942, 6.485, 3.837], [8.678, 4.921, 3.627], [5.763, 7.755, 7.34], [6.507, 5.44, 1.161], [10.243, 10.668, 8.756], [10.277, 8.025, 1.55], [4.125, 1.004, 9.595], [3.513, 7.51, 10.956], [6.802, 6.806, 4.898], [4.762, 9.362, 9.479], [10.881, 1.224, 1.428], [9.119, 5.945, 6.663], [4.932, 3.115, 8.325], [0.669, 4.64, 2.468], [5.802, 1.684, 5.977], [5.457, 10.072, 5.872], [6.907, 10.203, 3.328], [7.037, 1.443, 8.434], [2.123, 2.705, 1.562], [0.019, 3.629, 10.689], [1.903, 7.583, 2.449], [3.239, 8.915, 7.224], [0.228, 5.062, 8.502], [2.767, 5.523, 4.024], [7.371, 7.076, 10.089], [3.952, 4.95, 6.498], [2.962, 0.162, 0.695], [9.191, 3.159, 1.533], [4.938, 5.374, 9.857], [10.011, 7.339, 9.838], [8.823, 0.471, 6.548], [1.514, 1.604, 9.694], [4.63, 2.588, 0.325], [3.691, 8.006, 4.616], [4.31, 0.637, 3.744], [0.945, 0.414, 6.436], [7.629, 1.617, 4.375], [3.645, 5.089, 1.323], [2.881, 6.334, 8.776], [6.818, 3.295, 2.336], [10.498, 2.705, 3.588]], "Ti": [[5.681, 2.165, 9.606], [7.558, 1.752, 6.661], [10.333, 5.604, 10.13], [0.183, 2.989, 1.453], [1.835, 7.476, 4.433], [3.318, 8.161, 9.108], [8.099, 4.584, 1.901], [9.683, 4.414, 7.426], [10.454, 4.614, 4.056], [1.101, 3.299, 9.014], [10.489, 0.772, 7.382], [7.125, 10.084, 1.342], [4.546, 8.493, 6.153], [2.892, 5.842, 10.751], [2.879, 1.826, 10.963], [5.374, 3.911, 1.37], [4.634, 10.516, 10.837], [8.675, 7.76, 0.424], [2.774, 4.051, 2.906], [0.476, 6.669, 1.964]]}}, "run_times": ["melt and quench on the learned potential PET-MAD-S 1.6 (with VASP's single points, to correct its pressure), 6 runs (98 to 103 atoms): 7,262 to 10,063 s each on 4 vCPUs (AMD EPYC, Intel Xeon).", "r²SCAN+rVV10 relaxation in VASP, 6 runs (98 to 103 atoms): 616 to 18,649 s each on 16 vCPUs (AMD EPYC, Intel Xeon).", "r²SCAN response to a field in VASP, 3 runs (98 to 103 atoms): 1,390 to 5,166 s each on 16 vCPUs (AMD EPYC, Intel Xeon).", "r²SCAN+rVV10 force constants in VASP, 3 runs (98 to 103 atoms): 1,656 to 2,488 s each on 16 vCPUs (AMD EPYC).", "r²SCAN+rVV10 elastic constants in VASP, 5 runs (98 to 103 atoms): 2,568 to 5,555 s each on 16 vCPUs (AMD EPYC).", "HSE06 levels in VASP, 3 runs (98 to 103 atoms): 284 to 473 s each on 16 vCPUs (AMD EPYC, Intel Xeon).", "r²SCAN optical spectrum in VASP, 3 runs (98 to 103 atoms): 991 to 1,329 s each on 16 vCPUs (AMD EPYC)."]}